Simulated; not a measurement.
{"formula": "Cs2SrPbBr6", "space_group": "P4/mmm", "property": "relaxed structure and formation energy", "method": {"name": "r²SCAN+rVV10", "program": "dft"}, "notes": ["A learned potential took the relaxation's first steps, and DFT finished it. No distortion of lower symmetry was looked for, except any that an order of spins or orbitals brings, so the crystal may be unstable against one.", "The values with spin–orbit coupling rest on a further run, with no atom moved. All the others leave it out. In our tests on four compounds of Pb, formation energies lay 0.12 eV per atom below measured enthalpies on average without the coupling, and 0.03 below with it.", "The hull is built from a list of measured and predicted phases of these elements, in the same method. Most of those were relaxed by a learned potential and then loosely by DFT, which in a few left the potential's cell as it was.", "Without spin–orbit coupling, which lowers free atoms of Tl, Pb, Bi and Po, the cohesive energy is too high.", "A label such as Br1 counts that element's sites, in the structure's order.", "The formation energy is relative to bcc Cs, fcc Sr (ferromagnetic in r²SCAN+rVV10, unlike the real metal; the moments lower that metal by about 8 meV per Sr atom), fcc Pb and solid Br₂.", "Our list of phases has no other structure of this formula, so none was compared.", "Without spin–orbit coupling, the gap in r²SCAN+rVV10 of a halide of Tl or Pb is typically about 10% too narrow.", "With spin–orbit coupling a gap in r²SCAN+rVV10 is usually too narrow, so it needn't be nearer the real one than the gap without."], "structure": {"cell": {"a": 5.896, "c": 11.818}, "sites": [["Cs", "2g", 0, 0, 0.2527], ["Sr", "1c", 0.5, 0.5, 0], ["Pb", "1d", 0.5, 0.5, 0.5], ["Br", "2e", 0, 0.5, 0.5], ["Br", "2f", 0, 0.5, 0], ["Br", "2h", 0.5, 0.5, 0.2505]], "relaxed_in": "r²SCAN+rVV10", "before_relaxation": {"source": "a calculated one from the Alexandria database", "space_group": "P4/mmm", "cell": {"a": 6.009, "c": 12.043}, "sites": [["Cs", "2g", 0, 0, 0.2521], ["Sr", "1c", 0.5, 0.5, 0], ["Pb", "1d", 0.5, 0.5, 0.5], ["Br", "2e", 0, 0.5, 0.5], ["Br", "2f", 0, 0.5, 0], ["Br", "2h", 0.5, 0.5, 0.2505]]}}, "values": {"formation_energy_eV_per_atom": -1.854, "energy_above_hull_meV_per_atom": 43, "cohesive_energy_eV_per_atom": 3.4, "band_gap_eV": 2.56, "gap_is_direct": false, "least_direct_gap_eV": 2.57, "density_g_per_cm3": 4.2, "volume_Å3_per_atom": 41.08, "magnetic_order": "none", "formation_energy_with_spin_orbit_eV_per_atom": -1.824, "band_gap_with_spin_orbit_eV": 1.58, "least_direct_gap_with_spin_orbit_eV": 1.58, "dimensions_of_bonding": 3, "is_polar": false, "nearest_neighbours_Å": {"Pb–Br": 2.95, "Sr–Br": 2.95, "Cs–Br": 4.15}, "neighbours": {"Cs": "12 Br (4 at 4.15, 4 at 4.17 and 4 at 4.20 Å) [CsBr₁₂ cuboctahedron]", "Sr": "6 Br (4 at 2.95 and 2 at 2.96 Å) [SrBr₆ octahedron]", "Pb": "6 Br at 2.95 Å [PbBr₆ octahedron]", "Br1": "2 Pb at 2.95 Å (180° apart) and 4 Cs at 4.15 Å", "Br2": "2 Sr at 2.95 Å (180° apart) and 4 Cs at 4.20 Å", "Br3": "1 Pb at 2.95 Å, 1 Sr at 2.96 Å and 4 Cs at 4.17 Å"}, "lowest_mixture_of_other_formulas": [{"formula": "CsPbBr3", "space_group": "Pnma", "share_of_atoms": 0.417, "formation_energy_eV_per_atom": -1.491, "structure_is_from": "the Materials Project"}, {"formula": "CsSr2Br5", "space_group": "P2_1/c", "share_of_atoms": 0.4, "formation_energy_eV_per_atom": -2.363, "structure_is_by_analogy": true}, {"formula": "Cs4PbBr6", "space_group": "R-3c", "share_of_atoms": 0.183, "formation_energy_eV_per_atom": -1.802, "structure_is_from": "the Materials Project"}], "energy_above_that_mixture_meV_per_atom": 43}, "notes_on_the_results": {"notes": ["Through its 6 Br, Sr shares corners with 4 Sr (Sr–Br–Sr 180°) and 2 Pb. Through its 6 Br, Pb shares corners with 2 Sr and 4 Pb (Pb–Br–Pb 180°). That count leaves out Cs.", "No moments survive from a start with parallel spins.", "The band gap is indirect, from A to M. At their nearest, the two edges' k-points lie 0.27 Å⁻¹ apart. The least direct gap lies at A."], "on_the_method": {"known_error": "On compounds with a large volume per atom in our tests, it missed measured formation enthalpies by 0.06 eV per atom and volumes by 1.7% on average. Its competing phases and elements may have used any of our builds. Put on one zero, their energies agreed within 0.13 meV per atom in nine of ten, but about one magnetic run in fifty ended in another state."}}, "run_times": {"relaxation_and_ground_state": ["The learned potential PET-MAD, first guess at the structure, which DFT may not use (10 atoms): 15 s on 4 vCPUs (AMD EPYC).", "r²SCAN+rVV10 single point, 2 runs (10 atoms): 10 s (16 k-points) and 12 s (32 k-points, spin-polarised) on 4 vCPUs (Intel Xeon).", "r²SCAN+rVV10 relaxation (10 atoms, 32 k-points, 6 steps): 12 s on 4 vCPUs (AMD EPYC).", "r²SCAN+rVV10 relaxation (10 atoms, 100 k-points, 2 steps): 9 s on 16 vCPUs (Intel Xeon).", "r²SCAN+rVV10 single point with band energies, 6 runs (10 atoms, 32 k-points): from 9 s (bands at 6 k-points) to 29 s (bands at 25 k-points) on 4 vCPUs, summing to 1.8 min.", "r²SCAN+rVV10+SOC single point with band energies, 2 runs (10 atoms, 16 k-points): 8 s (bands at 9 k-points) and 13 s (with a search for the band edges over many further k-points) on 16 vCPUs (Intel Xeon).", "Together these used 19 vCPU-minutes."]}}